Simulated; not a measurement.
{"material": "amorphous Ge₂₆Sn₅Se₆₉", "nominal_atomic_percent": {"Ge": 26.0, "Se": 69.0, "Sn": 5.0}, "how_its_cells_were_made": "A learned potential (a NEP) cooled 6 melts of about 100 atoms (starting temperature 1200 K) at 0.7 K/ps, under 0.3 GPa, and another, PET-MAD, annealed them. VASP, in r²SCAN+rVV10 without spin, then relaxed each glass's atoms and volume at 0 K. The melts were cooled under a load, which was chosen to bring six trial glasses near their measured densities. So fast a quench leaves more disorder than a real glass has, and the composition may really crystallise or unmix.", "cell": "Number 2 of 6. One cell's values scatter about the glass's.", "atoms_in_the_cell": {"Ge": 26, "Se": 69, "Sn": 5}, "structure": {"method": "A learned potential's quench, last relaxed in r²SCAN+rVV10 by our DFT code.", "cubic_cell_side_angstrom": 14.319, "positions_angstrom": {"Ge": [[3.81, 3.08, 8.53], [6.73, 5.1, 7.26], [7.68, 9.39, 1.44], [5.74, 9.99, 12.55], [13.5, 4.97, 8.88], [12.05, 1.68, 3.41], [6.62, 9.78, 4.63], [8.79, 1.58, 2.0], [4.21, 2.07, 2.28], [9.11, 2.89, 5.41], [13.82, 7.02, 1.27], [4.04, 4.54, 11.23], [4.37, 5.09, 14.19], [7.24, 1.59, 8.71], [8.82, 0.91, 12.78], [0.55, 1.55, 9.26], [2.92, 13.56, 2.57], [0.8, 12.84, 14.22], [11.42, 2.81, 0.02], [14.07, 12.84, 3.85], [2.54, 10.91, 11.78], [7.24, 12.35, 6.99], [11.9, 8.14, 8.74], [2.38, 6.89, 2.53], [10.55, 7.16, 0.41], [13.78, 10.75, 6.97]], "Se": [[4.03, 3.81, 3.81], [9.27, 1.42, 7.19], [5.85, 13.94, 7.96], [4.43, 2.25, 10.65], [8.7, 7.58, 2.56], [2.38, 6.41, 4.81], [0.96, 9.06, 6.5], [7.33, 8.56, 13.58], [11.9, 6.26, 2.34], [13.21, 2.5, 1.51], [12.56, 11.34, 4.94], [10.28, 7.61, 10.49], [2.29, 9.97, 9.6], [5.71, 10.27, 2.47], [13.1, 7.73, 13.43], [8.44, 5.25, 5.61], [11.24, 3.54, 4.64], [5.58, 7.57, 4.73], [2.02, 12.57, 4.51], [9.46, 11.03, 1.49], [0.31, 3.55, 10.48], [12.79, 1.06, 8.18], [5.43, 3.02, 0.43], [7.83, 14.07, 10.95], [10.44, 0.09, 2.8], [5.65, 2.97, 6.92], [11.84, 0.71, 10.3], [0.3, 11.16, 12.63], [5.64, 12.2, 13.34], [2.76, 11.97, 0.87], [8.12, 7.46, 9.66], [5.25, 6.93, 6.98], [4.53, 6.95, 1.37], [2.72, 11.78, 8.21], [11.26, 7.52, 6.63], [7.48, 0.4, 0.41], [11.09, 0.61, 13.41], [0.19, 4.99, 6.79], [3.98, 12.83, 11.78], [0.96, 8.74, 2.07], [8.92, 10.41, 4.69], [9.51, 3.64, 1.14], [3.41, 5.36, 9.09], [12.1, 4.39, 12.77], [6.21, 10.13, 10.23], [1.98, 1.32, 1.85], [11.79, 9.33, 0.32], [12.41, 10.46, 8.91], [13.35, 12.84, 1.55], [8.32, 12.69, 4.87], [5.49, 10.79, 6.41], [7.58, 5.1, 9.44], [5.81, 5.64, 12.36], [1.09, 5.16, 1.49], [13.79, 7.13, 9.84], [0.99, 14.04, 10.79], [7.42, 2.17, 3.84], [2.22, 1.68, 7.49], [2.37, 4.76, 12.92], [10.17, 10.65, 12.05], [11.17, 4.47, 8.7], [8.56, 3.05, 11.82], [5.12, 14.29, 3.03], [0.61, 12.73, 7.77], [13.71, 0.73, 4.78], [1.07, 0.63, 13.03], [9.19, 11.61, 8.12], [3.57, 9.1, 12.93], [9.16, 12.04, 13.74]], "Sn": [[1.34, 3.92, 4.19], [13.66, 7.23, 5.32], [8.35, 11.55, 10.5], [10.98, 3.09, 10.83], [6.77, 5.51, 3.09]]}}, "density": {"method": "The volume that VASP's r²SCAN+rVV10 gave after the learned potential's quench.", "known_error": "It was about 4% under the measured density in 32 chalcogenide glasses and films.", "g_per_cm3": 4.49}, "thermal_conductivity": {"method": "Calculated by the harmonic theory of Allen and Feldman, in r²SCAN+rVV10 without spin, by our plane-wave PAW DFT code. That relaxed the cell's atoms again at its volume, to 0.003 eV/Å, and found its force constants by perturbation theory, at 300 eV and Γ. They were interpolated to 4×4×4 wavevectors, with the long-ranged forces of the Born charges. A mode's diffusivity sums its couplings to the others by the heat flux, and we gave that sum's delta function a Gaussian's standard deviation of 0.39 meV, which is four spacings of the lower half of the modes. The modes have Bose–Einstein statistics, and the structure is frozen at every temperature. Anharmonicity, the long free paths of sound waves, any electrons' heat and a film's interfaces are left out.", "known_error": "It usually reads low, and it failed its check on changes. For about 35 chalcogenide glasses and films at room temperature, it gave a median of about 0.75 of the measured value, and 0.6 to 1.15 for eight in ten. Most bulk selenides read about 0.7, as did Ge₂Sb₂Te₅, the best-measured film, while one laboratory's films and two Te-rich glasses mostly read high. It followed the changes among bulk Ge–Ga–Se glasses, but among like tellurides it did worse than assuming none. Other temperatures are unchecked, and many such glasses soften or crystallise below 600 K.", "at_300_k_w_per_m_k": 0.156, "along_x_y_and_z_at_300_k_w_per_m_k": [0.143, 0.13, 0.195], "by_temperature_w_per_m_k": {"100 K": 0.138, "150 K": 0.148, "200 K": 0.152, "250 K": 0.155, "300 K": 0.156, "400 K": 0.157, "500 K": 0.158, "600 K": 0.158}}, "dielectric_response": {"method": "Perturbation theory in r²SCAN+rVV10 by our DFT code, on one shifted k-point, with the ions' part from the harmonic modes at Γ. One soft mode can dominate that part in a cell.", "known_error": "These weren't checked against measurements, and defect levels in a quenched cell's gap can inflate them. In 99 chalcogenide cells the electronic constant was a median 6% above that of a method in VASP, and the static one 9%.", "electronic_dielectric_constant": 7.37, "static_dielectric_constant": 12.9, "mean_born_charges_e": {"Ge": 2.48, "Se": -1.15, "Sn": 2.96}}, "run_times": ["r²SCAN+rVV10 relaxation, perturbation theory with a field and Allen–Feldman sums in our DFT code (100 atoms): 1,260 s on 16 vCPUs (AMD EPYC)."]}